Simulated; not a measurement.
{"formula": "Hf2Ni3PdAl2", "space_group": "P-4m2", "property": "orbital make-up of the electronic states", "method": {"name": "r²SCAN, with Löwdin's projections of the states", "program": "our DFT code", "known_error": "In our tests on 61 crystals, our DFT code and VASP agreed within 0.05 eV on a centre and 1 point on a share nine times in ten, but another choice of orbitals often changes a share by 10 to 60% of itself, and typically moves a centre by 0.1 eV, or by 0.3 for an early metal's d and 0.7 for a metal's p."}, "notes": ["Our DFT code projects the states on free atoms' orbitals, made orthogonal by Löwdin's method, and our own script averages over energy, so counts and shares are approximate.", "A shell's centre is the mean energy of the middle 80% of its filled states, over all its element's atoms, and its marks are the means around their 10% and 90% points. Its count includes its share of the bonds, so a formally empty shell has one too.", "Energies are from the Fermi level, and states are counted down to −12 eV, or −17 for Hf 5d and Al 3p. A shell may have gaps between its marks, so its centre is a mean and needn't be a level. Weight in a distant band can pull a mark far out, and the centre too.", "Densities of states are of both spins, and are converged to about 5%, except beside narrow peaks and in dips. Those at the Fermi level are averaged over about 0.1 eV, so beside a steep edge they take in its tail.", "The rest of the states lies in shells that aren't named, such as most elements' outer s, or in no orbital, as between the atoms. Most metals' empty p shells aren't projected on, so their neighbours' counts and shares take in part of that weight.", "These states are calculated without spin–orbit coupling, which would split Hf 5d."], "structure": {"cell": {"a": 4.323, "c": 6.185}, "sites": [["Hf", "2g", 0, 0.5, 0.238], ["Ni", "1a", 0, 0, 0], ["Ni", "1b", 0.5, 0.5, 0], ["Ni", "1c", 0.5, 0.5, 0.5], ["Pd", "1d", 0, 0, 0.5], ["Al", "2g", 0, 0.5, 0.7547]], "relaxed_in": "r²SCAN", "starting_structure": "a calculated one from the Open Quantum Materials Database"}, "values": {"filled_shells": {"Hf 5d": {"electrons_per_atom": 3.1, "centre_eV": -3.09, "lower_mark_eV": -5.9, "upper_mark_eV": -0.6}, "Ni 3d": {"electrons_per_atom": 8.9, "centre_eV": -2.21, "lower_mark_eV": -3.5, "upper_mark_eV": -1.0}, "Pd 4d": {"electrons_per_atom": 9.2, "centre_eV": -4.3, "lower_mark_eV": -5.6, "upper_mark_eV": -2.3}, "Al 3p": {"electrons_per_atom": 2.5, "centre_eV": -3.45, "lower_mark_eV": -6.2, "upper_mark_eV": -0.7}}, "states_at_the_fermi_level_per_eV_per_atom": 0.65, "mean_states_per_eV_per_atom_in_ranges_from_the_fermi_level": {"−1.5 to 0 eV": 0.57, "−0.3 to 0 eV": 0.61, "0 to 0.3 eV": 0.65, "0 to 1.5 eV": 0.38}, "shares_at_the_fermi_level_percent": {"Ni 3d": 41, "Hf 5d": 30, "Al 3p": 15, "Pd 4d": 6, "the rest": 8}, "states_at_the_fermi_level_per_eV_per_atom_of_its_element": {"Hf 5d": 0.77, "Ni 3d": 0.72, "Pd 4d": 0.31, "Al 3p": 0.38}}, "ground_state": {"method": "r²SCAN", "program": "our DFT code", "energy_above_hull_meV_per_atom": 38, "magnetic_order": "none"}, "notes_on_the_results": {"notes": ["Within 1.5 eV of the Fermi level the density of states, per eV and atom and averaged over about 0.1 eV, is highest (1.09) at −0.75 eV. It stays above half of that from −0.93 to +0.33 eV. Within 1.5 eV of the Fermi level it is lowest (0.14) at −1.15 eV."]}, "run_times": {"this_property": ["Our DFT code, r²SCAN single point with density of states (8 atoms, 384 k-points, 2,475-point k-mesh for the density of states): 1.9 min on 4 vCPUs (Intel Xeon)."]}}